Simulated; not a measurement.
{"formula": "ZrPd8Ga2", "space_group": "C2/m", "property": "electric field gradients and quadrupole couplings", "method": {"name": "r²SCAN", "program": "our DFT code", "known_error": "In our tests on 74 crystals, 83 quadrupole couplings of various elements lay typically 10% from the measured ones, and within 25% four times in five, though small ones can be far off."}, "notes": ["The gradients are for atoms at rest. Vzz is the tensor's principal value of largest size. A coupling is the size of eQVzz/h, for the isotope's tabulated quadrupole moment Q (Stone, IAEA, INDC(NDS)-0833, 2021). A site's number counts its element's sites in the structure's order."], "caution": "Some of these results are doubtful; see the notes after them.", "structure": {"cell": {"a": 13.866, "b": 4.091, "c": 6.423, "beta": 112.48}, "sites": [["Zr", "2a", 0, 0, 0], ["Pd", "4i", 0.1075, 0, 0.4673], ["Pd", "4i", 0.1789, 0, 0.9309], ["Pd", "4i", 0.3453, 0, 0.7783], ["Pd", "4i", 0.4619, 0, 0.2703], ["Ga", "4i", 0.2887, 0, 0.3388]], "relaxed_in": "r²SCAN", "starting_structure": "a calculated one from the Alexandria database"}, "values": {"sites": {"Zr": {"Vzz_1e21_V_per_m2": 1.39, "asymmetry": 0.77, "isotope": "91Zr", "quadrupole_coupling_size_MHz": 5.92, "highest_NQR_line_MHz": 1.63}, "Pd1": {"Vzz_1e21_V_per_m2": 4.12, "asymmetry": 0.41, "isotope": "105Pd", "quadrupole_coupling_size_MHz": 65.7, "highest_NQR_line_MHz": 19.1}, "Pd2": {"Vzz_1e21_V_per_m2": 3.91, "asymmetry": 0.94, "isotope": "105Pd", "quadrupole_coupling_size_MHz": 62.4, "highest_NQR_line_MHz": 16.7}, "Pd3": {"Vzz_1e21_V_per_m2": -7.4, "asymmetry": 0.58, "isotope": "105Pd", "quadrupole_coupling_size_MHz": 118, "highest_NQR_line_MHz": 33.5}, "Pd4": {"Vzz_1e21_V_per_m2": -3.96, "asymmetry": 1.0, "isotope": "105Pd", "quadrupole_coupling_size_MHz": 63.3, "highest_NQR_line_MHz": 16.8}, "Ga": {"Vzz_1e21_V_per_m2": 4.41, "asymmetry": 0.71, "Vzz_axis": "at 76° to its shortest bond (to Pd)", "isotope": "69Ga", "quadrupole_coupling_size_MHz": 18.2, "highest_NQR_line_MHz": 9.87}}}, "ground_state": {"method": "r²SCAN", "program": "our DFT code", "energy_above_hull_meV_per_atom": 75, "magnetic_order": "none"}, "notes_on_the_results": {"notes": ["By Löwdin's projections, Ga's p orbital along the axis of Vzz holds 0.70 electrons, and the two across it 0.76 each on average. These counts move charge from anions to cations, so they compare only between sites with like neighbours, and to about 0.03 electron. In our tests an imbalance of under 0.2 electron followed the gradient poorly.", "The gradient at Pd1, Pd2, Pd3 and Pd4 is what is left of large parts that cancel. In our repeats of gradients over 0.3 × 10²¹ V/m² that passed our other checks, our DFT code's and VASP's sizes differed by over a quarter at 3 of 36 sites of Pd and 12 of 55 of Pt.", "At Zr, Pd1, Pd2, Pd3 and Pd4, a coarser mesh of k-points may change the gradient by up to a quarter, or by 0.04 × 10²¹ V/m² where it is small.", "Where the asymmetry is near 1, Vzz's sign and axis say little."]}, "run_times": {"this_property": ["Our DFT code, r²SCAN single point with electric field gradients, 2 runs (11 atoms): 9 s (540 k-points) and 37 s (1,250 k-points) on 16 vCPUs.", "Our DFT code, r²SCAN single point (11 atoms, 560 k-points): 14 s on 16 vCPUs (AMD EPYC).", "Together these used 16 vCPU-minutes."]}}